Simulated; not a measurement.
{"formula": "C16H16Br2O4S2", "space_group": "C2/c", "property": "relaxed structure and formation energy", "method": {"name": "r²SCAN+rVV10", "program": "dft", "known_error": "On molecular and organic crystals with hydrogen in our tests, none with a Hubbard U, it put 14 formation energies 0.1 eV per atom below their measured enthalpies, and made volumes 5% too small, on average. Its competing phases and elements may have used any of our builds. Put on one zero, their energies agreed within 0.13 meV per atom in nine of ten, but about one magnetic run in fifty ended in another state."}, "notes": ["The hull is built from a list of measured and predicted phases of these elements, in the same method. Most of those were relaxed by a learned potential and then loosely by DFT, which in a few left the potential's cell as it was.", "The formation energy leaves out zero-point energy, which matters with so much hydrogen.", "The cohesive energy is relative to free atoms, and not to free molecules.", "An organic compound can lie far above the hull and still keep, since its bonds change only over high barriers.", "The groups are judged by their atoms' distances, and leave out bonds to metals.", "A label such as C1 counts that element's sites, in the structure's order.", "The formation energy is relative to graphite, H₂ molecules, O₂ molecules, orthorhombic S₈ and solid Br₂.", "Our list of phases has no other structure of this formula, so none was compared.", "In a crystal of molecules, the gap in r²SCAN+rVV10 was typically 35 to 45% narrower than by G₀W₀ in our tests."], "structure": {"cell": {"a": 18.95, "b": 5.696, "c": 16.794, "beta": 112.11}, "sites": [["C", "8f", 0.0389, 0.048, 0.3832], ["C", "8f", 0.0609, 0.1747, 0.9369], ["C", "8f", 0.1368, 0.306, 0.7026], ["C", "8f", 0.1545, 0.127, 0.5779], ["C", "8f", 0.1589, 0.0756, 0.4914], ["C", "8f", 0.1706, 0.09, 0.7218], ["C", "8f", 0.1809, 0.011, 0.1498], ["C", "8f", 0.2366, 0.1245, 0.4886], ["H", "8f", 0.0148, 0.1246, 0.1197], ["H", "8f", 0.0367, 0.0183, 0.3179], ["H", "8f", 0.0397, 0.1738, 0.9892], ["H", "8f", 0.0439, 0.3366, 0.9002], ["H", "8f", 0.1866, 0.007, 0.784], ["H", "8f", 0.2066, 0.1809, 0.1507], ["H", "8f", 0.2231, 0.4995, 0.468], ["H", "8f", 0.2321, 0.0823, 0.4233], ["O", "8f", 0.1006, 0.2071, 0.4263], ["O", "8f", 0.142, 0.1628, 0.9706], ["S", "8f", 0.1172, 0.3861, 0.5978], ["Br", "8f", 0.1132, 0.5039, 0.7782]], "relaxed_in": "r²SCAN+rVV10", "before_relaxation": {"source": "a measured one from the Crystallography Open Database", "space_group": "C2/c", "cell": {"a": 19.255, "b": 5.78, "c": 16.933, "beta": 112.84}, "sites": [["C", "8f", 0.039, 0.0633, 0.3843], ["C", "8f", 0.0621, 0.1648, 0.9322], ["C", "8f", 0.1368, 0.2993, 0.6976], ["C", "8f", 0.1549, 0.1275, 0.5748], ["C", "8f", 0.1593, 0.0798, 0.4889], ["C", "8f", 0.1695, 0.0889, 0.7174], ["C", "8f", 0.1802, 0.0114, 0.1458], ["C", "8f", 0.2366, 0.1265, 0.4878], ["H", "8f", 0.0108, 0.1342, 0.1087], ["H", "8f", 0.0275, 0.0403, 0.3163], ["H", "8f", 0.0409, 0.1778, 0.9832], ["H", "8f", 0.0418, 0.3116, 0.8887], ["H", "8f", 0.1855, 0.0068, 0.7795], ["H", "8f", 0.2057, 0.1794, 0.1475], ["H", "8f", 0.2233, 0.4931, 0.4676], ["H", "8f", 0.2336, 0.0941, 0.4231], ["O", "8f", 0.1028, 0.2111, 0.424], ["O", "8f", 0.142, 0.1534, 0.9663], ["S", "8f", 0.1181, 0.3818, 0.5941], ["Br", "8f", 0.1127, 0.4939, 0.7716]]}}, "values": {"formation_energy_eV_per_atom": -0.153, "energy_above_hull_meV_per_atom": 267, "cohesive_energy_eV_per_atom": 4.68, "band_gap_eV": 3.84, "gap_is_direct": false, "least_direct_gap_eV": 3.86, "density_g_per_cm3": 1.96, "volume_Å3_per_atom": 10.5, "magnetic_order": "none", "covalent_groups_of_non_metals_per_formula_unit": {"C16H16Br2O4S2": 1}, "dimensions_of_bonding": 0, "is_polar": false, "nearest_neighbours_Å": {"C–H": 1.08, "C–C": 1.37, "C–O": 1.41, "C–S": 1.72, "C–Br": 1.87}, "neighbours": {"C1 and C2": "2 H at 1.09 to 1.10 Å (110° apart), 1 O at 1.42 to 1.44 Å and 1 C at 1.52 Å (O–C–C 102 to 104°)", "C3": "1 C at 1.37 Å, 1 S at 1.72 Å and 1 Br at 1.87 Å", "C4": "2 C at 1.37 and 1.51 Å (127° apart) and 1 S at 1.72 Å", "C5": "2 O at 1.41 and 1.44 Å and 2 C at 1.51 and 1.52 Å", "C6 and C7": "1 H at 1.08 Å and 2 C at 1.37 to 1.42 Å (C–C–C 112 to 113°)", "C8": "2 H at 1.09 Å (107° apart) and 2 C at 1.52 Å (C–C–C 114°)", "H1, H2, H3, H4, H5, H6, H7 and H8": "1 C at 1.08 to 1.10 Å", "O1 and O2": "2 C at 1.41 to 1.44 Å (105 to 107° apart)", "S": "2 C at 1.72 Å (91° apart)", "Br": "1 C at 1.87 Å"}, "lowest_mixture_of_other_formulas": [{"formula": "C", "share_of_atoms": 0.362}, {"formula": "(H3O)Br·2H2O", "space_group": "Cc", "share_of_atoms": 0.275, "formation_energy_eV_per_atom": -0.978, "structure_is_from": "the Materials Project"}, {"formula": "CH4", "space_group": "I-43m", "share_of_atoms": 0.188, "formation_energy_eV_per_atom": -0.258, "structure_is_from": "the Materials Project"}, {"formula": "(H3O)Br", "space_group": "R3m", "share_of_atoms": 0.125, "formation_energy_eV_per_atom": -0.827, "structure_is_from": "the Materials Project"}, {"formula": "S", "share_of_atoms": 0.05}], "energy_above_that_mixture_meV_per_atom": 267}, "measured": ["Measured at 100 K: a = 19.255 Å, b = 5.780 Å, c = 16.933 Å and β = 112.84° (Acta Crystallographica C, 2011; COD 2018193). The relaxed volume is 3.3% smaller. In the measured cell, the relaxed fractional coordinates put every atom but H within 0.13 Å of its measured place, and every H within 0.24 Å. A measured place of H is often rough, above all where it was found with X-rays, which hardly see H and put it too near the atom that it is bonded to."], "notes_on_the_results": {"notes": ["DFT reaches this structure both by itself and after a learned potential has taken the relaxation's first steps. No distortion of lower symmetry was looked for, except any that an order of spins or orbitals brings, so the crystal may be unstable against one.", "The strongest bonds, judged by their lengths, form separate C₁₆H₁₆O₄S₂Br₂ groups, and the shortest contact between those is H–H at 2.18 Å. Between atoms other than H it is O–Br at 3.07 Å.", "No moments survive from a start with parallel spins.", "The band gap is indirect, from a point near k = (0, 0.26, 0) to a point near k = (0.92, 0.37, 0.08). The least direct gap lies at a point near k = (0, 0.34, 0). Here k is in the reciprocal axes of the conventional cell."]}, "run_times": {"relaxation_and_ground_state": ["The learned potential PET-MAD, first guess at the structure, which DFT may not use (80 atoms): 52 s on 4 vCPUs (AMD EPYC).", "r²SCAN+rVV10 single point, 2 runs (80 atoms, spin-polarised): 25 s (15 k-points) and 25 s (16 k-points) on 16 vCPUs (Intel Xeon).", "r²SCAN+rVV10 relaxation, 4 runs (80 atoms): from 23 s (15 k-points, 14 steps) to 35 s (54 k-points, 2 steps) on 16 vCPUs, summing to 2.0 min.", "r²SCAN+rVV10 single point with band energies, 3 runs (80 atoms, 16 k-points): from 15 s (bands at 38 k-points) to 18 s (bands at 31 k-points) on 16 vCPUs, summing to 48 s.", "Together these used 61 vCPU-minutes."]}}